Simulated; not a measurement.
{"formula": "CsKSiOSe2", "space_group": "P-1", "property": "refractive index and optical absorption", "method": {"name": "r²SCAN+rVV10 by independent particles, moved to HSE06's gap, without excitons, local fields, phonons or spin–orbit coupling", "program": "dft", "known_error": "In our tests on 54 crystals with direct gaps over 1.2 eV, it missed the refractive index measured below the gap by 3% on average, while Abbe numbers were about a quarter too high, and absorption near the edge was often only half the measured."}, "notes": ["The onsets share the error of HSE06's gap. In our tests on 150 semiconductors to which it gave 1 to 4 eV, HSE06 missed the measured gap by 0.3 eV on average, and was up to about 1 eV too narrow in ionic ones.", "The remaining notes are on the crystal's structure and ground state.", "The gap in r²SCAN+rVV10 is typically 20 to 30% too narrow, by our tests."], "caution": "The crystal's structure or ground state is in some doubt; see the notes after the results.", "values": {"refractive_index_at_long_wavelengths": 1.89, "electronic_permittivity": 3.56, "refractive_index_at_589_nm": 1.94, "refractive_index_at_589_nm_by_polarisation": {"at 41° from a": 1.84, "at 47° from c": 1.89, "at 42° from b": 2.09}, "birefringence_at_long_wavelengths": 0.214, "birefringence_at_589_nm": 0.249, "abbe_number": 22, "onset_of_direct_absorption_at_1_per_μm_eV": 4.11, "onset_above_band_gap_eV": 0.43, "onset_of_direct_absorption_at_10_per_μm_eV": 4.69, "direct_absorption_at_589_nm_per_μm": 0, "efficiency_of_an_ideal_solar_cell_0.5_μm_thick_by_direct_absorption_percent": 0.0}, "structure": {"cell": {"a": 7.274, "b": 6.902, "c": 7.382, "alpha": 79.94, "beta": 77.35, "gamma": 76.98}, "sites": [["Cs", "2i", 0.1256, 0.1901, 0.1657], ["K", "2i", 0.3414, 0.6078, 0.3234], ["Si", "2i", 0.3725, 0.0125, 0.6399], ["O", "2i", 0.4062, 0.9257, 0.4301], ["Se", "2i", 0.1407, 0.2822, 0.6591], ["Se", "2i", 0.3673, 0.7673, 0.8765]], "relaxed_in": "r²SCAN+rVV10", "starting_structure": "a calculated one from the Open Quantum Materials Database"}, "ground_state": {"method": "r²SCAN+rVV10", "program": "dft", "energy_above_hull_meV_per_atom": 42, "magnetic_order": "none"}, "notes_on_the_results": {"notes": ["Every transition is moved up by 0.57 eV, which makes the least direct gap 4.02 eV, as in HSE06. The band gap in HSE06 is 3.68 eV, and without phonons nothing is absorbed between the two.", "The transition across r²SCAN+rVV10's least direct gap, at Γ, is allowed: its Kane energy 2|p|²/m is 1.82 eV, as a mean over polarisations. That is summed over the 2 transitions within about 0.03 eV of the lowest.", "Some polarisation reaches 1 per μm at 4.05 eV, and at 4.53 eV all of them do, a spread of 0.48 eV. The first polarisation lies at 47° from b and the last at 20° from a, 88° apart.", "Up to 11 eV, the mean ε₂, smoothed by 0.1 eV, has a peak of 4.5 at 7.5 eV.", "The remaining notes are on the crystal's structure and ground state.", "The crystal's relaxation moved far from the starting structure."]}, "run_times": {"this_property": ["HSE06 single point with band energies (12 atoms, 3×3×3 k-mesh, bands at 8 k-points): 47 s on 16 vCPUs (Intel Xeon).", "r²SCAN+rVV10 single point with independent-particle optics (12 atoms, 48 k-points, 122 bands, k·p interpolation between the k-points): 1.9 min on 4 vCPUs (Intel Xeon).", "r²SCAN+rVV10 single point with independent-particle optics (12 atoms, 48 k-points, 1 k-point for the optics, 27 empty bands): 24 s on 16 vCPUs (Intel Xeon).", "Together these used 27 vCPU-minutes."]}}